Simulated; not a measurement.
{"formula": "Bi2Fe4O9", "space_group": "Pbam", "property": "relaxed structure and ground state", "method": {"name": "PBE+U (U = 3.5 eV on Fe)", "program": "dft", "in_general": "The crystal is relaxed with density functional theory in a plane-wave PAW code, using PBE+U, with spin. That is PBE, a GGA functional, with Dudarev's U of 2.4 eV on V, 2.8 eV on Cr, 3.9 eV on Mn, 3.5 eV on Fe, 3.32 eV on Co, 6.2 eV on Ni, 4.38 eV on Mo and 6.2 eV on W. DFT starts from a learned potential's guess (PET-MAD or PET-OMat) where that lies near the starting structure, and from the starting structure too where the guess goes far. A few collinear magnetic orders are tried wherever a moment survives, and the relaxation keeps the starting symmetry unless such an order, or an order of the orbitals, lowers it. All this is at 0 K, for perfectly ordered crystals, without zero-point energy, spin–orbit coupling or long-range dispersion forces. Each U acts on the metal's d orbitals, made orthogonal to its neighbours' orbitals. The values are those that Wang et al. use (2021, Sci. Rep. 11, 15496), but we refitted V's, Cr's and Fe's to measured enthalpies, since theirs act on other orbitals and are too strong on these. With a U the d electrons can settle in several states. So where a magnetic ion's electrons have a choice of orbitals, or a magnet has little or no gap, the DFT code searches for the lowest state within the cell. Where its orbitals have less symmetry than the crystal, the atoms are free to follow.", "caveats": ["Spin–orbit coupling, which is left out, may narrow this gap. In our tests on 266 insulators with bismuth, pooled over methods from PBE and r²SCAN to hybrids and G₀W₀, it took 0.45 eV off the gap in the median, and up to 1.7.", "The reference energies of O₂, F₂, Cl₂ and each metal with a U, and most values of U, were fitted to measured formation enthalpies, which may have included this crystal's."]}, "structure": {"cell": {"a": 8.12, "b": 8.609, "c": 6.117}, "sites": [["Bi", "4g", 0.1857, 0.3183, 0], ["Fe", "4e", 0, 0, 0.2602], ["Fe", "4h", 0.1464, 0.6612, 0.5], ["O", "2d", 0, 0.5, 0.5], ["O", "4g", 0.1521, 0.0639, 0], ["O", "4h", 0.137, 0.0882, 0.5], ["O", "8i", 0.1245, 0.7904, 0.2429]], "relaxed_in": "PBE+U (U = 3.5 eV on Fe)", "starting_structure": "a measured one from the Crystallography Open Database", "before_relaxation": {"space_group": "Pbam", "cell": {"a": 7.905, "b": 8.428, "c": 6.005}, "sites": [["Bi", "4g", 0.1761, 0.3285, 0], ["Fe", "4e", 0, 0, 0.257], ["Fe", "4h", 0.149, 0.666, 0.5], ["O", "2d", 0, 0.5, 0.5], ["O", "4g", 0.143, 0.085, 0], ["O", "4h", 0.137, 0.082, 0.5], ["O", "8i", 0.127, 0.802, 0.243]]}}, "values": {"volume_Å3_per_atom": 14.25, "density_g_per_cm3": 6.1, "formation_energy_eV_per_atom": -1.618, "band_gap_eV": 2.03, "least_direct_gap_eV": 2.04, "magnetic_order": "antiferromagnetic", "net_spin_moment_μB_per_formula_unit": 0.0, "largest_atomic_spin_moment_μB": 3.85}, "measured": ["Measured at an unlisted temperature: a = 7.905 Å, b = 8.428 Å and c = 6.005 Å (Niizeki and Wachi, Zeitschrift für Kristallographie 127, 173, 1968; COD 9008148). The relaxed volume is 6.9% larger. In the measured cell, the relaxed fractional coordinates put every atom within 0.20 Å of its measured place."], "notes_on_the_results": {"notes": ["Relaxed Bi₂Fe₄O₉: space group Pbam, 30 atoms in the primitive cell, 14.25 Å³ per atom, 6.10 g/cm³", "Neighbours: Bi has 4 O (2 at 2.15, 1 at 2.21 and 1 at 2.49 Å) [BiO₄, all to one side, with angles of 74, 87, 89 and 155°]. Fe1 has 6 O (2 at 1.99, 2 at 2.07 and 2 at 2.09 Å) [FeO₆ octahedron, angles 81 to 97°]. Fe2 has 4 O (1 at 1.83, 1 at 1.87 and 2 at 1.93 Å) [FeO₄ tetrahedron]. O1 has 2 Fe at 1.83 Å (180° apart). O2 has 2 Fe at 2.09 Å and 2 Bi at 2.21 and 2.49 Å. O3 has 3 Fe (1 at 1.87 and 2 at 1.99 Å). O4 has 2 Fe at 1.93 and 2.07 Å and 1 Bi at 2.15 Å. The shortest Fe–Fe distance is 2.93 Å and Bi–Fe 3.39 Å.", "DFT ends in this structure both from the starting structure and from a learned potential's guess.", "Formation energy: −1.618 eV per atom, from rhombohedral Bi (space group R-3m), Fe's fitted energy and O₂'s fitted energy.", "Magnetism: antiferromagnetic, with no net moment. Spins are parallel out to 2.93 Å, and opposed in all of the Fe1–Fe1 pairs at 3.18 Å and in half of the Fe1–Fe2 pairs at 3.47 Å. The pairs that O bridges at over 140° are Fe–O–Fe at 3.65 Å (180°), all opposed. The moments within atomic spheres, whose radii are about 0.4 of each atom's shortest bond and so grow with it, are Fe1 ±3.85; Fe2 ±3.59 and ±3.56; O3 ±0.06; O4 ±0.17 and ±0.02 μB.", "This is the lowest state found from 46 collinear starts. On the structure relaxed from parallel spins, rougher runs with fewer k-points give the states these energies in meV per Fe, by the share of pairs that are opposed: this order (none of Fe1–Fe1 at 2.98 Å, all at 3.16 Å, half of Fe1–Fe2 at 3.46 Å, all of Fe2–Fe2 at 3.72 Å and half at 4.34 Å), −223; none of Fe1–Fe1 at 2.98 Å, all at 3.16 Å, all of Fe1–Fe2 at 3.46 Å, none of Fe2–Fe2 at 3.72 Å and none at 4.34 Å, −188; none of Fe1–Fe1 at 2.98 Å, none at 3.16 Å, all of Fe1–Fe2 at 3.46 Å, none of Fe2–Fe2 at 3.72 Å and none at 4.34 Å, −179; parallel, 0. With each relaxed and with the full k-points, this state lies 238 meV per Fe below parallel spins. The list leaves out further states, from −176 up.", "This order shifts atoms by up to 0.02 Å, which is averaged out in the structure above. Before that averaging, Fe1 has 6 O at 1.99 to 2.10 Å.", "Occupations of the d shells' natural orbitals, out of 1 for each spin, with U = 3.5 eV on Fe: Fe1, majority 1.00 × 3, 0.99 × 2 and minority 0.30, 0.27, 0.11, 0.10, 0.09; Fe2, majority 0.99 × 4, 0.98 and minority 0.25, 0.23, 0.22, 0.14, 0.13.", "Band gap (PBE+U): 2.03 eV, indirect. The least direct gap is 2.04 eV. That is in the zone of the magnetic cell, which is twice as large as the crystal's primitive cell and folds its bands. Spin–orbit coupling, which is left out, may narrow this gap. In our tests on 266 insulators with bismuth, pooled over methods from PBE and r²SCAN to hybrids and G₀W₀, it took 0.45 eV off the gap in the median, and up to 1.7."]}, "run_times": {"this_calculation": ["The learned potential PET-OMat, first guess at the structure, which DFT may not use (30 atoms): 10 s on 4 vCPUs (AMD EPYC).", "PBE+U single point, 44 runs: from 16 s (30 atoms, 16 k-points, light settings) to 55 s (30 atoms, 24 k-points, spin-polarised) on 4 vCPUs, summing to 20 min.", "PBE+U single point, 8 runs (spin-polarised): from 8 s (60 atoms, 8 k-points, light settings) to 45 s (60 atoms, 54 k-points) on 16 vCPUs, summing to 2.0 min.", "PBE+U relaxation, 5 runs (spin-polarised): from 15 s (30 atoms, 16 k-points, 6 steps) to 68 s (60 atoms, 16 k-points, 7 steps) on 16 vCPUs, summing to 3.2 min.", "PBE+U single point with band energies, 2 runs (60 atoms, 54 k-points, spin-polarised): 1.8 min (bands at 25 k-points) and 4.2 min (bands at 40 k-points) on 16 vCPUs.", "Together these used 4.3 vCPU-hours."]}}